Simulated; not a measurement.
{"material": "perovskite SrTiO₃ with 4 Ca for Sr in 8 formula units, with its cations in a quasi-random order, as a (111) film at −2% biaxial strain", "wanted": "its permittivity, soft modes and gap, as a capacitor's dielectric", "series": ["perovskite SrTiO₃ with 4 Ca for Sr in 8 formula units, with its cations in a quasi-random order, as a (hkl) film at −2% biaxial strain: the film's plane changes", "perovskite SrTiO₃ with 4 M for Sr in 8 formula units, with its cations in a quasi-random order, as a (111) film at −2% biaxial strain: M changes", "perovskite SrTiO₃ with 4 Ca for Sr in 8 formula units, with its cations in a quasi-random order, as a (111) film under biaxial strain: the strain changes"], "method": "Plane-wave PAW DFT in VASP 6.6.1 (a patched build, r10), at 0 K and without spin, in a neutral periodic cell, Sr₄Ca₄Ti₈O₂₄. It has a cutoff of 600 eV, mostly the GW potentials, a correction for Pulay stress, and 8 k-points, moved a quarter of a step off Γ. Its cations' order is the one in that cell whose pair correlations are nearest to a random alloy's. The learned potential PET-MAD searched for distortions from 33 shaken starts, and PBEsol relaxed its lowest 3 minima and went on from the lowest. As the cell repeats, its added Ca atoms form an endless network of sites under 4 Å apart. Each functional relaxed the atoms and the lattice itself, and went on downhill wherever a vibration at Γ was unstable, alone or with a strain, whose stiffness was taken from the learned potential. So only distortions with this cell's period were tried. PBEsol then relaxed the cell again from the forms into which a field of 1 MV/cm, in any functional, had switched it while storing under a quarter of its work. The forms that the field gave in the LDA were also relaxed in their own functional. The other functionals relaxed PBEsol's lowest too, and each kept its own lowest. The film is a bulk cell with no surfaces, which can stretch and shear out of its plane. Its strain is counted from the stress-free cell's lattice in the same functional, made cubic at its own volume, and is positive in tension. Force constants are by central differences: along all 117 directions in PBEsol, and along the soft and polar ones (18 in r²SCAN+rVV10 and 30 in the LDA) in the others, with PBEsol's between the rest. Optical permittivities and Born charges are by perturbation theory, which VASP doesn't have for meta-GGAs. So each permittivity that is labelled r²SCAN+rVV10 has that functional's structure and forces, but PBEsol's optical part and Born charges on that structure. For fields of 1 MV/cm, the atoms are relaxed at fixed strain under the field's forces on their zero-field Born charges, with the symmetry that the field leaves. Gaps are on a finer mesh through Γ. A hybrid's is for the r²SCAN+rVV10 structure, as PBEsol's gap there plus the hybrid's change from it on a coarse mesh. The dielectric-dependent hybrid is PBE0 with its share of exact exchange set to 1 over PBEsol's mean optical permittivity there.", "definitions": "Permittivities are relative and at fixed strain, for one domain with classical ions at 0 K, and have no part from moving walls, hopping defects or carriers. a, b and c are the conventional axes of the ideal perovskite structure, as this cell deforms them. Where it shears them, values along a, b and c are along the three perpendicular directions that lie nearest to them. A mean is a third of the trace. A numerical range is for every force constant being 0.1 eV/Å² stiffer or softer, and a permittivity is given as over a value where a direction that carries a dipole is too flat to resolve. The permittivity between two fields is the change in electric displacement over the change in field, each applied to the relaxed cell. An axis's soft mode is the lowest transverse vibration that gives at least a tenth of the ions' permittivity along it, or else the one that gives most. Where several give about a tenth, a slight change in the forces can change which that is. Even with no strain, a film's plane can split equal vibrations, and so their share. A negative frequency is an imaginary one. A polar distortion is one that allows a polarisation which the ions on their ideal sites wouldn't, and may be only a dopant's off-centring. Shifts are from the nearest ideal sites, less the anions' mean shift. Their polarisation has no part from the electrons, and includes that of the atoms that move around a dopant or vacancy, which isn't ferroelectricity. Space groups hold within 0.012 Å, and coordinations are Hoppe's effective ones. A cell's framework is the bonds of the cations on Ti's sites, up to 1.3 times each one's mean length. The cell counts as its phase while it keeps most of the ideal framework's bonds, gains few others, and keeps roughly its shape, so it may be tilted, distorted, or rebuilt around a dopant.", "known_errors": ["Against measurements, where the first method is judged by marks that were set beforehand. In these checks alone, a cell with any polar distortion counts as having a 1/ε of 0, since none of the measured crystals is ferroelectric.", "1/ε of titanates and KTaO₃ at room temperature, in r²SCAN+rVV10, PBEsol and the LDA: 5 values are off by a mean 46%, 61% and 32%, or with signs −43%, −61% and −12% (mark 20%). That misses. Scored again afterwards, with each polar cell's own permittivity: 5 values are off by a mean 36%, 42% and 32%, or with signs −33%, −41% and −12%.", "1/ε of rutile, titanates and BaZrO₃ under 50 K, in r²SCAN+rVV10, PBEsol and the LDA: 6 values are off by a mean 32%, 49% and 31%, or with signs −27%, −49% and −2.7% (mark 20%). That misses.", "1/ε between undoped oxides or their axes, in r²SCAN+rVV10, PBEsol and the LDA: 20 changes are off by 23%, 24% and 26% of their mean size (mark 50%); the sign is right in 20, 20 and 20 of 20 (mark 80%). That passes. Scored again afterwards, with each polar cell's own permittivity: 20 changes are off by 24%, 26% and 26% of their mean size; the sign is right in 20, 19 and 20 of 20.", "1/ε with doping or alloying, in rutile, perovskites and MgO, where Al in rutile has only a sign, in r²SCAN+rVV10, PBEsol and the LDA: 7 changes are off by 132%, 122% and 136% of their mean size (mark 50%); the sign is right in 8, 5 and 7 of 10 (mark 80%). That misses. Scored again afterwards, with each polar cell's own permittivity: 7 changes are off by 62%, 72% and 63% of their mean size; the sign is right in 8, 6 and 7 of 10.", "Whether a crystal, alloy or strained film is ferroelectric when cold, in r²SCAN+rVV10, PBEsol and the LDA: it's right in 17, 15 and 17 of 19 (mark 80%). That passes.", "Anatase's soft mode under strain, with no measurement on strained rutile, in r²SCAN+rVV10, PBEsol and the LDA: 3 changes are off by 113%, 121% and 62% of their mean size (mark 50%); the sign is right in 3, 3 and 3 of 3 (mark 100%). That misses.", "SrTiO₃'s permittivity between ±1 MV/cm at room temperature, from a fit that is probably extrapolated, and which of two directions in rutile a field lowers more, in r²SCAN+rVV10, PBEsol and the LDA: 1 value is off by 39%, 54% and 17%, or with signs 39%, 54% and 17% (mark 30%); the sign is right in 1, 1 and 1 of 1 (mark 100%). That misses.", "Undoped oxides' soft modes at room temperature, in r²SCAN+rVV10, PBEsol and the LDA: 11 values are off by a mean 17%, 27% and 15%, or with signs −14%, −27% and −9% (mark 15%). That misses.", "Lattice constants from rutile to RuO₂, IrO₂ and SnO₂, in r²SCAN+rVV10, PBEsol and the LDA: 6 changes are off by 10%, 17% and 16% of their mean size (mark 20%); the sign is right in 6, 6 and 6 of 6 (mark 100%). That passes.", "Undoped oxides' lattice constants at room temperature, in r²SCAN+rVV10, PBEsol and the LDA: 12 values are off by a mean 0.2%, 0.3% and 1.2%, or with signs −0.2%, −0.3% and −1.2% (mark 0.5%). That passes.", "Undoped oxides' optical permittivity, which for the first method is PBEsol's on its structure, in r²SCAN+rVV10, PBEsol and the LDA: 7 values are off by a mean 15%, 16% and 15%, or with signs 15%, 16% and 15% (mark 10%). That misses.", "Undoped oxides' gaps, mostly optical ones, in HSE06, the dielectric-dependent hybrid, r²SCAN+rVV10, PBEsol and the LDA: 18 values are off by a mean 8%, 6%, 29%, 42% and 40%, or with signs −2.6%, 3.0%, −29%, −42% and −40% (mark 10%); 11 changes are off by 38%, 20%, 38%, 48% and 43% of their mean size (mark 50%); the sign is right in 10, 11, 10, 9 and 10 of 11 (mark 80%). That passes.", "Undoped SrTiO₃ is slightly ferroelectric here in r²SCAN+rVV10 and PBEsol, but not in the LDA, so a change that undoes this can raise its permittivity. The real crystal isn't polar even when cold, because of its ions' quantum motion, which is left out here.", "A ferroelectric cell's permittivity is that of one frozen domain. So a dopant or strain that makes it more polar can lower it here, and yet raise it at room temperature, by bringing the Curie point nearer. No such permittivity has a check against measurements.", "A finer k-mesh moved a soft mode's force constant by up to 0.1 eV/Å² in rutile, anatase and SrTiO₃, which is about 3% of a permittivity of 100, and 30% of one of 1,000. Equivalent axes can differ by as much. Four cases were repeated whole on finer meshes, which moved their gaps by under 1%.", "In the first 63 repeats in Quantum ESPRESSO, with other potentials, PBEsol's 1/ε differed by a median 3%. Soft crystals differed more: KTaO₃'s permittivity was about 330 here and 2,500 there, and BaO's 109 and 75.", "A doped cell is one arrangement, and not an average over them. So the arrangement, and the cell's shape, can decide the sign of a change, and of a trend with the share.", "The learned potential slightly favours polar forms. Of the first 135 cells that were searched again from another seed, two ended lower, by 1 and 4 meV per formula unit. "], "doubts": ["Some of these results are doubtful; see the notes after them."], "static_permittivity_along_a_b_c": {"r²SCAN+rVV10": [280, 294, 690], "PBEsol": [326, 364, 520], "LDA": [151, 164, 172]}, "principal_static_permittivities": {"r²SCAN+rVV10": [210, 291, 770], "PBEsol": [271, 386, 560], "LDA": [137, 149, 202]}, "optical_permittivity_along_a_b_c": {"PBEsol on the r²SCAN+rVV10 structure": [6.29, 6.37, 6.25], "PBEsol": [6.26, 6.34, 6.2], "LDA": [6.32, 6.39, 6.23]}, "normal to the film": {"static_permittivity's_numerical_range": {"r²SCAN+rVV10": [451, "no upper bound"], "PBEsol": [357, "no upper bound"], "LDA": [181, "no upper bound"]}, "permittivity_between_fields_of_±1_MV_per_cm": {"r²SCAN+rVV10": 251, "PBEsol": 288, "LDA": 216}, "polarisation_gained_in_each_field_uC_per_cm2": {"r²SCAN+rVV10": [25.74, 18.53], "PBEsol": [35.28, 15.45], "LDA": [12.38, 25.66]}, "energy_stored_in_each_field_J_per_cm3": {"r²SCAN+rVV10": [8.15, 6.88], "PBEsol": [5.77, 6.04], "LDA": [5.49, 7.48]}}, "soft_mode_along_a_b_c_per_cm": {"r²SCAN+rVV10": [37, 64, 37], "PBEsol": [68, 33, 33], "LDA": [92, 87, 78]}, "its_share_of_the_ions'_permittivity": {"r²SCAN+rVV10": [0.11, 0.66, 0.68], "PBEsol": [0.21, 0.21, 0.45], "LDA": [0.27, 0.38, 0.15]}, "the_cell's_lowest_and_highest_optical_vibration_per_cm": {"PBEsol": [33, 834]}, "gap_eV": {"r²SCAN+rVV10": 2.57, "PBEsol": 2.2, "LDA": 2.16, "HSE06": 3.7, "dielectric-dependent hybrid": 3.61}, "dielectric-dependent_hybrid's_share_of_exact_exchange": 0.159, "space_group": {"r²SCAN+rVV10": "P1, with a polar distortion", "PBEsol": "P1, with a polar distortion", "LDA": "P1, with a polar distortion"}, "a_b_c_A": {"r²SCAN+rVV10": [3.827, 3.835, 3.821], "PBEsol": [3.822, 3.831, 3.817], "LDA": [3.785, 3.793, 3.781]}, "angles_deg": {"r²SCAN+rVV10": [88.9, 89.0, 88.8], "PBEsol": [88.9, 89.0, 88.8], "LDA": [88.8, 88.9, 88.7]}, "volume_per_formula_unit_A3": {"r²SCAN+rVV10": 56.04, "PBEsol": 55.85, "LDA": 54.25}, "mean_polar_shift_of_Ti_along_a_b_c_A": {"r²SCAN+rVV10": [-0.002, -0.009, -0.01], "PBEsol": [-0.008, -0.024, -0.032], "LDA": [0.004, 0.011, 0.03]}, "mean_angle_at_the_anions_that_join_octahedra_deg": {"r²SCAN+rVV10": 161.3, "PBEsol": 160.5, "LDA": 159.7}, "as_a_film": {"normal_along_a_b_c": [0.58, 0.58, 0.58], "mean_stress_in_the_plane_GPa": {"r²SCAN+rVV10": -6.9, "PBEsol": -6.4, "LDA": -7.1}, "energy_over_the_stress-free_cell_meV_per_formula_unit": {"r²SCAN+rVV10": 49.9, "PBEsol": 49.4, "LDA": 48.4}}, "what_explains_them_in_r²SCAN+rVV10": {"by_element": {"Sr": {"mean_bond_A": 2.639, "shortest_bond_A": 2.462, "coordination": 10.1, "largest_shift_A": 0.11, "mean_PBEsol_born_charge_along_a_b_c_e": [2.52, 2.5, 2.53]}, "Ca": {"mean_bond_A": 2.517, "shortest_bond_A": 2.344, "coordination": 8.2, "largest_shift_A": 0.13, "mean_PBEsol_born_charge_along_a_b_c_e": [2.48, 2.63, 2.42]}, "Ti": {"mean_bond_A": 1.939, "shortest_bond_A": 1.902, "coordination": 6.0, "largest_shift_A": 0.04, "mean_PBEsol_born_charge_along_a_b_c_e": [7.1, 7.22, 7.03]}, "O": {"largest_shift_A": 0.41, "mean_PBEsol_born_charge_along_a_b_c_e": [-3.2, -3.26, -3.17]}}, "framework's_bonds": {"ideal": 48, "lost": 0, "new": 0}, "valence_edge": {"over_the_mean_potential_at_the_oxygen_cores_eV": 122.07, "elements'_shares": {"O": 0.96}}, "conduction_edge": {"over_the_mean_potential_at_the_oxygen_cores_eV": 124.64, "elements'_shares": {"Ti": 0.94}}}, "changes": {"from": "perovskite SrTiO₃ with 4 Ca for Sr in 8 formula units, with its cations in a quasi-random order, as a (111) film at 0% biaxial strain", "1000 over the static permittivity normal to the film": {"r²SCAN+rVV10": -3.0, "PBEsol": -3.5, "LDA": 1.0, "methods_agree_on_the_sign": "no"}, "1000 over the mean static permittivity": {"r²SCAN+rVV10": -1.8, "PBEsol": -2.5, "LDA": 2.6, "methods_agree_on_the_sign": "no"}, "the permittivity between fields of ±1 MV/cm normal to the film": {"r²SCAN+rVV10": 104.0, "PBEsol": 123.0, "LDA": 74.0, "methods_agree_on_the_sign": "yes"}, "the gap, in eV": {"r²SCAN+rVV10": 0.12, "PBEsol": 0.12, "LDA": 0.08, "HSE06": 0.11, "dielectric-dependent hybrid": 0.03, "methods_agree_on_the_sign": "yes"}}, "r²SCAN+rVV10_structure": {"cell_A": [[7.653, 0.088, 0.061], [0.072, 7.669, 0.061], [0.072, 0.088, 7.641]], "fractional_positions": {"Sr": "0.9993 0.9936 0.0012; 0.9999 0.9864 0.4986; 0.9981 0.4878 0.4992; 0.5009 0.0142 0.9996", "Ca": "0.0037 0.4975 0.9969; 0.4980 0.0035 0.5015; 0.5004 0.5171 0.9997; 0.5002 0.4973 0.4987", "Ti": "0.2516 0.2511 0.2485; 0.2511 0.2502 0.7473; 0.2535 0.7463 0.2499; 0.2534 0.7464 0.7490; 0.7469 0.2521 0.2494; 0.7475 0.2519 0.7482; 0.7473 0.7475 0.2505; 0.7473 0.7480 0.7504", "O": "0.2899 0.2851 0.0001; 0.9998 0.2737 0.2135; 0.2383 0.0016 0.2246; 0.2143 0.2261 0.5012; 0.9993 0.2768 0.7876; 0.2357 0.0003 0.7747; 0.2186 0.7134 0.0005; 0.0001 0.7374 0.2800; 0.2725 0.5003 0.2836; 0.2903 0.7796 0.4995; 0.0010 0.7304 0.7198; 0.2761 0.5002 0.7181; 0.7084 0.2804 0.0008; 0.4995 0.2313 0.2925; 0.7600 0.0008 0.2279; 0.7852 0.2300 0.5008; 0.5002 0.2259 0.7095; 0.7665 0.9997 0.7739; 0.7836 0.7156 0.0003; 0.5002 0.7583 0.2085; 0.7277 0.5004 0.2813; 0.7118 0.7776 0.5004; 0.4999 0.7639 0.7913; 0.7217 0.5005 0.7209"}}, "notes_on_the_results": {"doubts": ["In r²SCAN+rVV10, PBEsol and the LDA a vibration that carries a dipole is so soft that the static permittivity normal to the film is uncertain by more than 20%.", "The functionals differ more than twofold on the static permittivity normal to the film.", "The functionals differ more than twofold on the polarisation of its ions' shifts, so their static permittivities are for different states.", "In r²SCAN+rVV10, PBEsol and the LDA a field of 1 MV/cm seems to switch the cell to another polarisation or form, which may even lie slightly lower, so the permittivity between the fields includes that jump, and may not be reversible.", "In r²SCAN+rVV10, PBEsol and the LDA the cell is polar, so its permittivity may be a frozen ferroelectric's, and far from that at room temperature."]}, "run_times": ["a search with the learned potential PET-MAD, 2 runs (40 atoms): 148 to 230 s each on 16 vCPUs (AMD EPYC, Intel Xeon).", "PBEsol relaxation in VASP, 10 runs (40 atoms): 291 to 1,187 s each on 32 vCPUs (AMD EPYC, Intel Xeon).", "PBEsol forces on displaced atoms in VASP, 18 runs (40 atoms): 858 to 3,334 s each on 32 vCPUs (AMD EPYC, Intel Xeon).", "r²SCAN+rVV10 relaxation in VASP, 3 runs (40 atoms): 598 to 1,312 s each on 32 vCPUs (AMD EPYC, Intel Xeon).", "PBEsol permittivity and Born charges by perturbation theory in VASP, 3 runs (40 atoms): 1,608 to 2,744 s each on 32 vCPUs (AMD EPYC).", "r²SCAN+rVV10 forces on displaced atoms in VASP, 11 runs (40 atoms): 791 to 1,622 s each on 32 vCPUs (AMD EPYC, Intel Xeon).", "r²SCAN+rVV10 relaxation under constant forces in VASP, 6 runs (40 atoms): 829 to 1,937 s each on 32 vCPUs (AMD EPYC, Intel Xeon).", "PBEsol relaxation under constant forces in VASP, 2 runs (40 atoms): 536 to 1,147 s each on 32 vCPUs (AMD EPYC, Intel Xeon).", "LDA relaxation in VASP, 3 runs (40 atoms): 870 to 1,165 s each on 32 vCPUs (AMD EPYC).", "LDA forces on displaced atoms in VASP, 9 runs (40 atoms): 241 to 1,967 s each on 32 vCPUs (AMD EPYC, Intel Xeon).", "LDA permittivity and Born charges by perturbation theory in VASP, 2 runs (40 atoms): 1,490 to 1,582 s each on 32 vCPUs (AMD EPYC, Intel Xeon).", "LDA relaxation under constant forces in VASP, 4 runs (40 atoms): 555 to 1,134 s each on 32 vCPUs (AMD EPYC, Intel Xeon).", "r²SCAN+rVV10 levels on a fine mesh in VASP (40 atoms): 585 s on 32 vCPUs (Intel Xeon).", "PBEsol levels on a fine mesh in VASP, 3 runs (40 atoms): 306 to 520 s each on 32 vCPUs (AMD EPYC, Intel Xeon).", "LDA levels on a fine mesh in VASP (40 atoms): 430 s on 32 vCPUs (Intel Xeon).", "HSE06 single point in VASP, 2 runs (40 atoms): 918 to 1,207 s each on 32 vCPUs (AMD EPYC).", "dielectric-dependent hybrid single point in VASP (40 atoms): 1,084 s on 32 vCPUs (AMD EPYC)."]}